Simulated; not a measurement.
{"formula": "MnSiN2", "space_group": "Pna2_1", "property": "magnetic ordering temperature, exchange couplings and magnons", "method": {"name": "r²SCAN linear response, with a classical Monte Carlo", "program": "The DFT code and UppASD 6.0.2"}, "notes": ["The spins are turned slightly, with all the electrons free to relax, and the energy is mapped on E = −Σ J e·e over pairs of unit vectors, so a positive J favours parallel spins.", "The magnons are from linear spin-wave theory without anisotropy.", "The Curie–Weiss temperature is much rougher than an ordering temperature, and can have the wrong sign where couplings compete.", "A coupling's neighbours are the number of such pairs that an atom of its first site has, on average.", "With the same couplings, quantum spins S would have mean-field and Curie–Weiss temperatures (S + 1)/S times as large as these classical ones.", "The remaining notes are on the crystal's structure and ground state.", "A real form can lie above another if it is made at high pressure or temperature. DFT can also misrank two forms, as r²SCAN puts rutile above anatase, and hcp Co above bcc.", "r²SCAN can choose the wrong magnetic order, or give one to a crystal that really has none."], "caution": "The crystal's structure or ground state is in some doubt; see the notes after the results.", "structure": {"cell": {"a": 5.234, "b": 6.446, "c": 5.074}, "sites": [["Mn", "4a", 0.077, 0.1252, 0], ["Si", "4a", 0.0692, 0.6249, 0.0028], ["N", "4a", 0.0511, 0.5926, 0.3441], ["N", "4a", 0.1112, 0.1579, 0.413]], "relaxed_in": "r²SCAN", "starting_structure": "a measured one from the Crystallography Open Database"}, "values": {"neel_temperature_K": 503, "mean_field_temperature_K": 851, "curie_weiss_temperature_K": -1070, "model_keeps_the_order": true, "magnon_bandwidth_meV": 95, "fastest_magnon_speed_km_per_s": 31, "slowest_magnon_speed_km_per_s": 19, "mean_spins_with_what_they_induce_μB": {"Mn": 4.79}, "chief_couplings": [{"pair": "Mn–Mn", "distance_Å": 3.07, "neighbours": 2, "spins": "opposed", "J_meV": -69.7}, {"pair": "Mn–Mn", "distance_Å": 3.11, "neighbours": 2, "spins": "opposed", "J_meV": -47.2}, {"pair": "Mn–Mn", "distance_Å": 4.48, "neighbours": 4, "spins": "parallel", "J_meV": {"from": -1.4, "to": -1.0}}, {"pair": "Mn–Mn", "distance_Å": 5.07, "neighbours": 2, "spins": "parallel", "J_meV": -6.4}, {"pair": "Mn–Mn", "distance_Å": 5.23, "neighbours": 2, "spins": "parallel", "J_meV": -2.1}, {"pair": "Mn–Mn", "distance_Å": 5.35, "neighbours": 2, "spins": "opposed", "J_meV": -2.6}, {"pair": "Mn–Mn", "distance_Å": 5.35, "neighbours": 2, "spins": "parallel", "J_meV": -1.5}, {"pair": "Mn–Mn", "distance_Å": 5.35, "neighbours": 2, "spins": "parallel", "J_meV": -0.8}]}, "measured": ["The measured magnetic order is antiferromagnetic, in a slightly canted G-type pattern, at 1.5 K, by neutron diffraction, on a powder (Kautzsch et al., arXiv:2308.04558, 2023).", "The measured Néel temperature is 443 K, by magnetic susceptibility, on a polycrystal (Kautzsch et al., arXiv:2308.04558, 2023).", "A real order can be non-collinear, or repeat over a longer distance than any of the few arrangements that are calculated."], "ground_state": {"method": "r²SCAN", "program": "dft", "energy_above_hull_meV_per_atom": 7, "magnetic_order": "antiferromagnetic"}, "notes_on_the_results": {"notes": ["In this calculation it is an insulator.", "All of one atom's couplings add up to: Mn +220 meV. In such a sum each counts as positive where it favours this order. The model fades them out between 7 and 14 Å, and each sum is of the faded ones, though the chief couplings are given whole. In the model, parallel spins lie 248 meV per spin above this order, with the structure held.", "In the model this order is stable against every small turn, so no spiral, canting or other order lies lower.", "The response is on a k-mesh of 108 points, with a smearing of 0.05 eV.", "For Cr, Mn, Fe and Ni, r²SCAN's couplings are usually too strong (judging by Alaei et al., arXiv:2504.15764). Classical spins order too low, which partly hides that in the temperature.", "The remaining notes are on the crystal's structure and ground state.", "The crystal lies 7 meV per atom above another structure of this formula, one from our own calculations in space group I-42d.", "Without a U, the gap in r²SCAN of a compound with moments on an open d shell can be several times too narrow."]}, "run_times": {"this_property": ["r²SCAN single point (16 atoms, 96 k-points, spin-polarised, light settings): 23 s on 4 vCPUs (AMD EPYC).", "r²SCAN single point with exchange couplings (16 atoms, 108 k-points, spin-polarised): 3.3 min on 16 vCPUs (Intel Xeon).", "UppASD, classical Heisenberg Monte Carlo temperature scan with the model's ground state and spin waves (4 spins and 548 couplings per cell, supercells of some thousands of spins): 2.0 min on 2 vCPUs (AMD EPYC).", "Together these used 59 vCPU-minutes."]}}